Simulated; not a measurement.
{"formula": "Sr2AlWO6", "space_group": "I4/mmm", "property": "infrared spectrum", "method": {"name": "r²SCAN+U (U = 3 eV on W), from the harmonic vibrations at Γ and the Born charges, with those charges from Berry phases, and with the electronic permittivity in HSE06", "program": "dft", "known_error": "In our tests of r²SCAN on 200 measured infrared and Raman lines of 41 crystals, half of the frequencies were within 1.6% and nine in ten within 7%, soft ones worst, but no intensity was compared with a measurement; none of those tests was on a magnet."}, "notes": ["In our tests HSE06's electronic permittivity was 5% below the measured one in MnO, and 7 to 25% below PBEsol+U's in four oxides.", "By symmetry, the optical modes are 2A1g + 2B1g + B2g + 3Eg, seen in Raman spectra alone; 4A2u + 5Eu, seen in infrared spectra alone; and A2g + B1u, seen in neither.", "Only a few kinds of bond are examined in naming a mode's motion, so it may also stretch others.", "The magnetic order has less symmetry than the atoms, and the modes are averaged over its domains, so any splitting that it causes is left out.", "The lines are at their harmonic, transverse frequencies. Stability away from Γ wasn't calculated. Intensities are areas, averaged over directions and for a mole of the formula as it's written. A relative one has the largest as 100, and is null where symmetry forbids the line. Brackets give the direction of the field that is absorbed. Only the main shares of the kinetic energy are given.", "The values leave out spin–orbit coupling.", "The remaining notes are on the crystal's structure and ground state.", "The gap in r²SCAN+U may be too narrow, but a U on Mo or W can also open a gap in a crystal that is really a metal.", "The magnetic orders were compared without spin–orbit coupling, which is strong on W, and can change which is lowest.", "r²SCAN+U can choose the wrong magnetic order, or give one to a crystal that really has none.", "A U can give moments to a compound with one d electron that really has none, as it does the metal SrVO₃, and VO₂, whose ions really pair."], "caution": "Some of these results are doubtful; see the notes after them.", "values": {"infrared_active_lines": 9, "strongest_line_cm-1": 284, "its_intensity_km_per_mol": 1780, "total_intensity_km_per_mol": 10515, "highest_polar_longitudinal_frequency_cm-1": 831, "lines": [{"frequency_cm-1": 38, "symmetry": "Eg", "relative_intensity": null, "raman_active": true, "kinetic_energy": "O 99%"}, {"frequency_cm-1": 47, "symmetry": "A2g", "relative_intensity": null, "raman_active": false, "kinetic_energy": "O 100%"}, {"frequency_cm-1": 137, "symmetry": "A2u (∥ c)", "relative_intensity": 18, "raman_active": false, "kinetic_energy": "Sr 63%, W 21%"}, {"frequency_cm-1": 143, "symmetry": "B1g", "relative_intensity": null, "raman_active": true, "kinetic_energy": "Sr 100%"}, {"frequency_cm-1": 144, "symmetry": "Eg", "relative_intensity": null, "raman_active": true, "kinetic_energy": "Sr 99%"}, {"frequency_cm-1": 150, "symmetry": "Eu (⊥ c)", "relative_intensity": 37, "raman_active": false, "kinetic_energy": "Sr 63%, W 21%"}, {"frequency_cm-1": 277, "symmetry": "B1u", "relative_intensity": null, "raman_active": false, "kinetic_energy": "O 100%"}, {"frequency_cm-1": 281, "symmetry": "Eu (⊥ c)", "relative_intensity": 84, "raman_active": false, "kinetic_energy": "O 85%"}, {"frequency_cm-1": 284, "symmetry": "A2u (∥ c)", "relative_intensity": 100, "raman_active": false, "kinetic_energy": "O 69%, W 31%"}, {"frequency_cm-1": 308, "symmetry": "Eu (⊥ c)", "relative_intensity": 81, "raman_active": false, "kinetic_energy": "O 80%, W 20%"}, {"frequency_cm-1": 404, "symmetry": "B1g", "relative_intensity": null, "raman_active": true, "kinetic_energy": "O 100%"}, {"frequency_cm-1": 412, "symmetry": "Eg", "relative_intensity": null, "raman_active": true, "kinetic_energy": "O 100%"}, {"frequency_cm-1": 413, "symmetry": "Eu (⊥ c)", "relative_intensity": 78, "raman_active": false, "kinetic_energy": "Al 93%", "motion": "stretches Al–O"}, {"frequency_cm-1": 435, "symmetry": "A2u (∥ c)", "relative_intensity": 39, "raman_active": false, "kinetic_energy": "Al 92%", "motion": "stretches Al–O"}, {"frequency_cm-1": 596, "symmetry": "B2g", "relative_intensity": null, "raman_active": true, "kinetic_energy": "O 100%", "motion": "stretches W–O and Al–O"}, {"frequency_cm-1": 602, "symmetry": "A1g", "relative_intensity": null, "raman_active": true, "kinetic_energy": "O 100%", "motion": "stretches W–O and Al–O"}, {"frequency_cm-1": 628, "symmetry": "Eu (⊥ c)", "relative_intensity": 94, "raman_active": false, "kinetic_energy": "O 98%", "motion": "stretches W–O and Al–O"}, {"frequency_cm-1": 690, "symmetry": "A2u (∥ c)", "relative_intensity": 60, "raman_active": false, "kinetic_energy": "O 96%", "motion": "stretches W–O"}, {"frequency_cm-1": 876, "symmetry": "A1g", "relative_intensity": null, "raman_active": true, "kinetic_energy": "O 100%", "motion": "stretches W–O and Al–O"}]}, "structure": {"cell": {"a": 5.54, "c": 7.626}, "sites": [["Sr", "4d", 0, 0.5, 0.25], ["Al", "2a", 0, 0, 0], ["W", "2b", 0, 0, 0.5], ["O", "4e", 0, 0, 0.2503], ["O", "8h", 0.2437, 0.2437, 0]], "relaxed_in": "r²SCAN+U (U = 3 eV on W)", "starting_structure": "a calculated one, made by putting other elements into a structure from the Materials Project or the Crystallography Open Database and relaxing it with the learned potential PET-OMat"}, "ground_state": {"method": "r²SCAN+U", "program": "dft", "energy_above_hull_meV_per_atom": 15, "magnetic_order": "antiferromagnetic"}, "notes_on_the_results": {"notes": ["The second strongest line, at 628 cm⁻¹, is 94% as strong as the strongest, so a small error could make them change places.", "The Born charges, as means over directions and each element's atoms, are 2.58 for Sr, 4.07 for Al, 5.74 for W and −2.49 for O. A line's dipole needn't follow from the mean Born charges, since their principal values run from −4.00 to −1.77 for O.", "The remaining notes are on the crystal's structure and ground state.", "The crystal's relaxation began in space group C2/m with 10 atoms in the primitive cell, and ended within 0.03 Å of the higher symmetry of space group I4/mmm.", "The lowest calculated mixture of competing phases rests on the fitted energy of W, with which that metal's compounds are usually off by 0.1 eV for each of its atoms, and seldom by over 0.3. Alloys and other metal-rich compounds of W are left out in r²SCAN+U, and one of them might lower the mixture."]}, "run_times": {"this_property": ["r²SCAN+U finite-difference Γ-point phonons with their ground state (20 atoms, 96 k-points, spin-polarised): 11 min on 16 vCPUs (AMD EPYC).", "r²SCAN+U single point with Berry-phase polarisation, 31 runs (20 atoms, 245 k-points, spin-polarised): 20 s to 1.8 min each on 16 vCPUs, summing to 31 min.", "HSE06 single point (20 atoms, 36 k-points, spin-polarised): 15 min on 16 vCPUs (AMD EPYC).", "HSE06 DFPT permittivity and Born charges with their ground state (20 atoms, 36 k-points, further k-points of its own for the field's response, spin-polarised): 12 min on 32 vCPUs (AMD EPYC).", "Together these used 22 vCPU-hours."]}}